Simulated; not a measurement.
{"material": "Al₃Sc(111) on LiGaO₂(010) (β-NaFeO₂ structure)", "family": "metal films on ceramics with which they would react", "design": {"metal": "Al3Sc(111)", "substrate": "LiGaO2(010)"}, "interface": "Al₃Sc(111) on LiGaO₂(010) (β-NaFeO₂ structure)", "metal_structure": "L1₂", "model": "A clean film on a clean face, at 0 K. It is strained to a common cell with at least six of its atoms to a layer, and never to a smaller one or a multiple of that, even where the two lattices match, so it usually meets the face at many different sites. The work of adhesion is the work to part them, or twice the metal's surface energy if that is less. The contact angle follows from it by the Young–Dupré equation.", "method": "r²SCAN+rVV10 with PAW at 450 eV, in the DFT code. The learned potential PET-MAD searched for the face's reconstruction and the film's placing, and DFT relaxed the lowest that it found, with the ceramic's lower half held and the film's outer layers rigid. There is no dipole correction. Each material's crystal and surface energy, and an insulator's band edges, were calculated once beforehand, and aren't among this design's timed runs.", "check_against_measurements": {"summary": "This method failed its check. On 45 pairs that would react, changes in the work of adhesion were 1.3 J/m² from those of liquid drops, mostly read at second hand, where 0.45 was allowed and predicting none gives 0.94. Under half of the large changes had the right sign. The drops' works were divided by 0.78, for temperature. A real drop lies on the products of its reaction, while this film lies on the unreacted crystal. The angle was not scored, and the height and any barrier are unchecked.", "properties": {}}, "known_limit": "The work to part is the strained film's, while the metal's surface energy is the unstrained one. The contact angle, the cap on the work of adhesion and any interface energy therefore mix the two, and may be biased where the strain changes the film's area by over 5%, as it does in this cell. The size of that bias wasn't calculated.", "warnings": ["A barrier below about 1 eV may be no barrier at all, since r²SCAN's Fermi level stops near its own conduction edge, which lies up to 0.8 eV below HSE06's.", "The film is perfectly ordered, and none of its elements is let gather at a face. Its contact angle is only formal."], "work_of_adhesion_J_per_m2": 1.72, "work_to_part_J_per_m2": 1.72, "work_to_part_before_sides_relax_J_per_m2": 2.75, "work_to_part_by_PET_MAD_J_per_m2": 1.56, "given_back_as_sides_relax_J_per_m2": {"film": 0.27, "ceramic": 0.76}, "contact_angle_degrees": 82, "metal_surface_energy_J_per_m2": 1.5, "ceramic_surface_energy_mean_of_both_faces_J_per_m2": 1.57, "first_layer_above_highest_ceramic_atom_angstrom": 1.99, "first_layer_to_nearest_ceramic_atom": {"Al–O": {"least_angstrom": 1.87, "mean_angstrom": 2.68, "film_atoms": 6, "film_atoms_near_the_least": 3, "near_means_within_angstrom": 0.35}, "Al–Ga": {"least_angstrom": 2.5, "mean_angstrom": 3.12, "film_atoms": 6, "film_atoms_near_the_least": 4, "near_means_within_angstrom": 0.35}, "Al–Li": {"least_angstrom": 2.8, "mean_angstrom": 3.02, "film_atoms": 6, "film_atoms_near_the_least": 5, "near_means_within_angstrom": 0.35}, "Sc–O": {"least_angstrom": 2.04, "mean_angstrom": 2.64, "film_atoms": 2, "film_atoms_near_the_least": 1, "near_means_within_angstrom": 0.35}, "Sc–Ga": {"least_angstrom": 2.69, "mean_angstrom": 2.73, "film_atoms": 2, "film_atoms_near_the_least": 2, "near_means_within_angstrom": 0.35}, "Sc–Li": {"least_angstrom": 3.03, "mean_angstrom": 3.5, "film_atoms": 2, "film_atoms_near_the_least": 1, "near_means_within_angstrom": 0.35}}, "in_the_top_angstrom_of_a_cell_of_the_bare_face": "2 O, 1 Li and 1 Ga", "area_angstrom2": 53.6, "film_principal_strains": [-0.002, -0.0687], "angle_as_laid_between_film_shortest_in_plane_bond_and_face_shortest_repeat_degrees": 28.3, "k_mesh": [5, 3, 1], "electron_barrier_with_HSE06_edges_eV": 0.99, "ceramic_HSE06_gap_on_its_mesh_eV": 5.12, "barrier_range_over_the_middle_atoms_eV": 0.2, "barrier_definition": "The bulk's HSE06 conduction edge, lined up on the electrostatic potential at the slab's middle atoms, less the slab's r²SCAN+rVV10 Fermi level. The range is the span of those atoms' line-ups. That span is between single sites of a thin, relaxed slab, and isn't the mean's error. In 173 test designs the innermost atoms alone moved the mean by at most about 0.25 eV.", "bulk_HSE06_and_r2SCAN_edges_seconds_on_16_CPUs": 58, "crystals": ["LiGaO₂ is indexed in Pna21, with a = 5.373 Å, b = 6.331 Å, c = 4.986 Å, as DFT relaxed it. It started from the Crystallography Open Database's entry 1526802, which PET-MAD relaxed first.", "Al₃Sc is indexed in Pm-3m, with a = 4.079 Å, as DFT relaxed it. It started from the Materials Project's entry mp-2121, which PET-MAD relaxed first."], "structure_relaxed_by_PET_MAD": {"cell_angstrom": [[0.0, 5.373, 0.0], [-9.973, 0.0, 0.0], [0.0, 0.0, 31.659]], "elements": ["O", "O", "Ga", "Ga", "Li", "Li", "O", "O", "O", "O", "Li", "Li", "Ga", "Ga", "O", "O", "O", "O", "Ga", "Ga", "Li", "Li", "O", "O", "O", "O", "Li", "Li", "Ga", "Ga", "O", "O", "O", "O", "Ga", "Ga", "Li", "Li", "O", "O", "O", "O", "Li", "Li", "Ga", "Ga", "O", "O", "O", "O", "Ga", "Ga", "Li", "Li", "O", "O", "O", "O", "Li", "Li", "Ga", "Ga", "O", "O", "Al", "Al", "Al", "Al", "Al", "Al", "Sc", "Sc", "Al", "Al", "Al", "Al", "Al", "Al", "Sc", "Sc", "Al", "Al", "Al", "Al", "Al", "Al", "Sc", "Sc", "Al", "Al", "Al", "Al", "Al", "Al", "Sc", "Sc"], "positions_angstrom": [[-4.338, 4.988, 5.5], [-9.324, 4.988, 5.5], [-5.042, 3.453, 5.855], [-0.056, 3.453, 5.855], [-2.515, 4.929, 5.558], [-7.501, 4.929, 5.558], [-1.803, 3.11, 5.654], [-6.789, 3.11, 5.654], [-4.309, 2.325, 7.083], [-9.296, 2.325, 7.083], [-4.926, 0.525, 7.061], [-9.912, 0.525, 7.061], [-2.461, 2.236, 7.132], [-7.447, 2.236, 7.132], [-1.905, 0.49, 7.204], [-6.891, 0.49, 7.204], [-1.908, 3.174, 8.642], [-6.894, 3.174, 8.642], [-2.466, 4.931, 8.702], [-7.452, 4.931, 8.702], [-4.935, 3.132, 8.771], [-9.921, 3.132, 8.771], [-4.318, 5.002, 8.779], [-9.304, 5.002, 8.779], [-1.822, 0.38, 10.229], [-6.808, 0.38, 10.229], [-2.443, 2.248, 10.294], [-7.429, 2.248, 10.294], [-4.957, 0.447, 10.305], [-9.943, 0.447, 10.305], [-4.407, 2.203, 10.372], [-9.393, 2.203, 10.372], [-4.409, 4.897, 11.828], [-9.403, 4.889, 11.827], [-4.947, 3.135, 11.878], [-9.938, 3.126, 11.88], [-2.444, 4.931, 11.866], [-7.436, 4.936, 11.859], [-1.819, 3.066, 11.974], [-6.802, 3.078, 11.962], [-4.329, 2.317, 13.433], [-9.305, 2.292, 13.418], [-4.952, 0.45, 13.454], [-9.931, 0.422, 13.461], [-2.482, 2.234, 13.466], [-7.455, 2.253, 13.459], [-1.919, 0.479, 13.577], [-6.91, 0.493, 13.556], [-1.943, 3.153, 15.004], [-6.898, 3.182, 14.985], [-2.485, 4.902, 15.039], [-7.463, 4.922, 15.022], [-4.949, 3.091, 15.182], [-9.953, 3.011, 15.14], [-4.333, 4.997, 15.131], [-9.314, 4.889, 15.132], [-1.809, 0.355, 16.595], [-6.846, 0.468, 16.547], [-2.523, 2.233, 16.526], [-7.564, 2.256, 16.459], [-4.889, 0.344, 16.734], [0.116, 0.233, 16.721], [-4.424, 2.202, 16.932], [-9.407, 2.041, 16.807], [-4.341, 7.072, 18.773], [-9.35, 4.534, 19.043], [-1.973, 8.387, 19.18], [-6.907, 5.702, 18.474], [-2.028, 5.67, 18.51], [-6.953, 8.51, 19.13], [-4.441, 4.365, 19.155], [-9.424, 7.22, 18.846], [-6.064, 4.415, 21.436], [-1.036, 7.128, 21.408], [-3.537, 5.777, 21.402], [-8.53, 8.454, 21.395], [-3.537, 8.446, 21.432], [-8.532, 5.782, 21.335], [-6.013, 7.094, 21.37], [-1.06, 4.449, 21.422], [-2.712, 4.432, 23.804], [-7.698, 7.119, 23.804], [-5.205, 8.462, 23.804], [-10.192, 5.776, 23.804], [-5.205, 5.776, 23.804], [-10.192, 8.462, 23.804], [-2.712, 7.119, 23.804], [-7.698, 4.432, 23.804], [-4.374, 7.119, 26.159], [-9.36, 4.432, 26.159], [-1.881, 8.462, 26.159], [-6.867, 5.776, 26.159], [-1.881, 5.776, 26.159], [-6.867, 8.462, 26.159], [-4.374, 4.432, 26.159], [-9.36, 7.119, 26.159]]}, "structure_relaxed_by_DFT": {"cell_angstrom": [[0.0, 5.373, 0.0], [-9.973, 0.0, 0.0], [0.0, 0.0, 31.659]], "elements": ["O", "O", "Ga", "Ga", "Li", "Li", "O", "O", "O", "O", "Li", "Li", "Ga", "Ga", "O", "O", "O", "O", "Ga", "Ga", "Li", "Li", "O", "O", "O", "O", "Li", "Li", "Ga", "Ga", "O", "O", "O", "O", "Ga", "Ga", "Li", "Li", "O", "O", "O", "O", "Li", "Li", "Ga", "Ga", "O", "O", "O", "O", "Ga", "Ga", "Li", "Li", "O", "O", "O", "O", "Li", "Li", "Ga", "Ga", "O", "O", "Al", "Al", "Al", "Al", "Al", "Al", "Sc", "Sc", "Al", "Al", "Al", "Al", "Al", "Al", "Sc", "Sc", "Al", "Al", "Al", "Al", "Al", "Al", "Sc", "Sc", "Al", "Al", "Al", "Al", "Al", "Al", "Sc", "Sc"], "positions_angstrom": [[-4.338, 4.988, 5.5], [-9.324, 4.988, 5.5], [-5.042, 3.453, 5.855], [-0.056, 3.453, 5.855], [-2.515, 4.929, 5.558], [-7.501, 4.929, 5.558], [-1.803, 3.11, 5.654], [-6.789, 3.11, 5.654], [-4.309, 2.325, 7.083], [-9.296, 2.325, 7.083], [-4.926, 0.525, 7.061], [-9.912, 0.525, 7.061], [-2.461, 2.236, 7.132], [-7.447, 2.236, 7.132], [-1.905, 0.49, 7.204], [-6.891, 0.49, 7.204], [-1.908, 3.174, 8.642], [-6.894, 3.174, 8.642], [-2.466, 4.931, 8.702], [-7.452, 4.931, 8.702], [-4.935, 3.132, 8.771], [-9.921, 3.132, 8.771], [-4.318, 5.002, 8.779], [-9.304, 5.002, 8.779], [-1.822, 0.38, 10.229], [-6.808, 0.38, 10.229], [-2.443, 2.248, 10.294], [-7.429, 2.248, 10.294], [-4.957, 0.447, 10.305], [-9.943, 0.447, 10.305], [-4.407, 2.203, 10.372], [-9.393, 2.203, 10.372], [-4.402, 4.886, 11.808], [-9.394, 4.881, 11.807], [-4.952, 3.131, 11.885], [-9.94, 3.124, 11.885], [-2.44, 4.922, 11.876], [-7.432, 4.929, 11.871], [-1.82, 3.054, 11.95], [-6.804, 3.067, 11.94], [-4.316, 2.291, 13.404], [-9.297, 2.276, 13.394], [-4.942, 0.429, 13.46], [-9.92, 0.408, 13.472], [-2.47, 2.213, 13.452], [-7.448, 2.234, 13.449], [-1.906, 0.462, 13.546], [-6.898, 0.479, 13.528], [-1.913, 3.141, 14.958], [-6.872, 3.171, 14.942], [-2.47, 4.887, 15.024], [-7.443, 4.912, 15.014], [-4.931, 3.052, 15.177], [-9.93, 3.002, 15.134], [-4.315, 4.959, 15.091], [-9.291, 4.879, 15.093], [-1.781, 0.361, 16.541], [-6.815, 0.46, 16.513], [-2.483, 2.24, 16.499], [-7.513, 2.26, 16.442], [-4.851, 0.279, 16.719], [0.154, 0.222, 16.702], [-4.391, 2.148, 16.846], [-9.372, 2.04, 16.736], [-4.333, 7.128, 18.676], [-9.363, 4.578, 19.028], [-1.992, 8.393, 19.143], [-6.926, 5.718, 18.427], [-2.03, 5.641, 18.435], [-6.94, 8.526, 19.075], [-4.451, 4.413, 19.168], [-9.417, 7.269, 18.773], [-6.082, 4.426, 21.421], [-1.041, 7.157, 21.388], [-3.525, 5.821, 21.355], [-8.528, 8.479, 21.364], [-3.546, 8.49, 21.428], [-8.548, 5.81, 21.304], [-6.011, 7.104, 21.291], [-1.064, 4.467, 21.381], [-2.736, 4.455, 23.772], [-7.722, 7.141, 23.772], [-5.229, 8.485, 23.772], [-10.215, 5.798, 23.772], [-5.229, 5.798, 23.772], [-10.215, 8.485, 23.772], [-2.736, 7.141, 23.772], [-7.722, 4.455, 23.772], [-4.398, 7.141, 26.127], [-9.384, 4.455, 26.127], [-1.905, 8.485, 26.127], [-6.891, 5.798, 26.127], [-1.905, 5.798, 26.127], [-6.891, 8.485, 26.127], [-4.398, 4.455, 26.127], [-9.384, 7.141, 26.127]]}, "notes_on_the_results": {"warnings": ["By PET-MAD's energies of known phases, these two would react, by 0.57 eV an atom. This is their contact before any new phase has grown."]}, "run_times": ["search of a film's placings with PET-MAD (96 atoms): 53 s on 16 vCPUs (Intel Xeon).", "r²SCAN+rVV10 relaxation of a slab, 5 runs (32 to 96 atoms): 36 to 498 s each on 16 vCPUs (Intel Xeon).", "r²SCAN+rVV10 levels of a slab (96 atoms): 60 s on 16 vCPUs (AMD EPYC)."]}